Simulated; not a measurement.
{"formula": "BiFe(AsO4)2", "space_group": "I-4m2", "property": "band gap and magnetic moments under pressure", "method": {"name": "r²SCAN+U (U = 2.5 eV on Fe), from cells of slightly less and more volume with the shape and atoms relaxed, at 0 K", "program": "dft", "known_error": "In our tests of r²SCAN on nine mostly stiff crystals without moments, the gap's dE/d ln V was on average 1.0 eV from the measured one and its dE/dP 7 meV per GPa, though a soft crystal's error per GPa can be many times that, and those tests say nothing of a magnet's slopes."}, "notes": ["The slopes leave out spin–orbit coupling, which can change them.", "The remaining notes are on the crystal's structure and ground state.", "In our tests on oxides, the gap in r²SCAN with a U missed measured ones by 0.5 eV on average, and was about as often too wide as too narrow.", "r²SCAN+U can choose the wrong magnetic order, or give one to a crystal that really has none."], "caution": "Some of these results are doubtful; see the notes after them.", "structure": {"cell": {"a": 7.011, "c": 6.182}, "sites": [["Bi", "2a", 0, 0, 0], ["Fe", "2c", 0, 0.5, 0.25], ["As", "2b", 0, 0, 0.5], ["As", "2d", 0, 0.5, 0.75], ["O", "8i", 0.1908, 0, 0.6696], ["O", "8i", 0.3272, 0, 0.0596]], "relaxed_in": "r²SCAN+U (U = 2.5 eV on Fe)", "starting_structure": "a calculated one from the Alexandria database"}, "values": {"gap_slope_with_pressure_meV_per_GPa": -31.8, "gap_slope_with_log_volume_eV": 3.88, "least_direct_gap_slope_with_log_volume_eV": 3.88, "log_moment_slope_with_log_volume": 0.05, "hydrostatic_bulk_modulus_GPa": 122}, "ground_state": {"method": "r²SCAN+U", "program": "dft", "energy_above_hull_meV_per_atom": 133, "band_gap_eV": 0.84, "band_gap_with_spin_orbit_eV": 0.79, "magnetic_order": "antiferromagnetic"}, "notes_on_the_results": {"notes": ["With 2% less and more volume (steps of 0.02 in ln V), and the shape and atoms relaxed, in the same magnetic order, the pressure changes by +2.62 and −2.26 GPa, which is a bulk modulus of 122 GPa. Each 1% of volume changes a by 0.46% and c by 0.08%.", "The r²SCAN+U gap changes by −80 meV when squeezed and by +75 meV when stretched, so dE/d ln V is 3.88 eV and dE/dP is −31.8 meV per GPa.", "The gap stays direct, so the least direct gap has nearly the same slope.", "The integral of the spin density's size, which is 0.41 μB per atom, changes by −0.09% when squeezed and by +0.09% when stretched, so d ln m/d ln V is 0.05.", "Its elastic constants didn't settle whether the structure is mechanically stable, and these results are for it with its symmetry kept."]}, "run_times": {"this_property": ["r²SCAN+U relaxation in a fixed cell, 6 runs (24 atoms, 144 k-points, spin-polarised): from 17 s (2 steps) to 51 s (3 steps) on 16 vCPUs, summing to 2.9 min.", "r²SCAN+U single point with band energies, 3 runs (24 atoms, 144 k-points, bands at 52 k-points, spin-polarised): 26 to 60 s each on 16 vCPUs, summing to 2.3 min.", "Together these used 83 vCPU-minutes."]}}